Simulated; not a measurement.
{"formula": "HgCr2Se4", "space_group": "Fd-3m", "property": "sound speeds, the Debye temperature, and rough estimates of the thermal conductivity", "method": {"name": "Christoffel's equation for sound, starting from the crystal as relaxed in AM05", "program": "VASP 6.6.1", "run_in": "AM05", "by_quantity": ["Debye temperature, longitudinal speed of sound, transverse speed of sound: AM05, from the elastic constants"], "in_general": "The elastic constants, from strained cells in the ground state's own method, give the speeds and the Debye temperature. Cahill's model gives the conductivity of a glass, and Slack's formula a rough one for the crystal, with no scattering calculated and the anharmonicity guessed from Poisson's ratio. In our test on 51 measured crystals, with r²SCAN's elastic constants, Slack's was typically off by a factor of 2.6, either way. The ground state's own program gives the stresses. Our own scripts fit the elastic constants to them, and apply the published formulas.", "caveats": ["The ground state's runs didn't search the filling of the open d or f shell, so a state of lower energy, perhaps with a gap, may have been missed."]}, "structure": {"origin_choice": 2, "cell": {"a": 10.716}, "sites": [["Hg", "8a", 0.125, 0.125, 0.125], ["Cr", "16d", 0.5, 0.5, 0.5], ["Se", "32e", 0.2664, 0.2664, 0.2664]], "relaxed_in": "AM05", "starting_structure": "a calculated one from the Materials Project"}, "values": {"longitudinal_sound_speed_of_a_polycrystal_in_km/s": 3.94, "shear_sound_speed_of_a_polycrystal_in_km/s": 1.92, "Debye_mean_of_the_sound_speeds_in_km/s": 2.14, "highest_sound_speed_in_any_direction_in_km/s": 4.11, "lowest_sound_speed_in_any_direction_in_km/s": 1.6, "acoustic_impedance_of_a_polycrystal_in_MRayl": 26.4, "Debye_temperature_from_the_elastic_constants_in_K": 228, "least_lattice_thermal_conductivity_at_300_K_by_Cahill's_model_in_W/(m_K)": 0.53, "lattice_thermal_conductivity_at_300_K_by_Slack's_formula_in_W/(m_K)": null}, "notes_on_the_results": {"notes": ["Sound, from the elastic constants by VASP's AM05: in a polycrystal 3.94 km/s lengthwise and 1.92 in shear, from a bulk modulus of 71.4 GPa, a shear modulus of 24.6 GPa and a density of 6.70 g/cm³. Its acoustic impedance is 26.4 MRayl.", "The three waves' speeds in km/s are 3.75, 2.16 and 2.16 along a. Over all directions they range from 1.60 to 4.11.", "Debye temperature: 228 K, from a mean speed of 2.14 km/s, which is over the single crystal's directions and weights the slowest waves most.", "Cahill's model gives 0.53 W/(m K) at 300 K for the conductivity that its lattice would have as a glass, which is roughly the least that it could have.", "In AM05 it is a metal, whose electrons carry and scatter heat, so Slack's estimate is left out."]}, "run_times": {"this_calculation": ["The learned potential PET-OMat, finite-difference Hessian to precondition DFT's relaxation, 3 runs (14 atoms): 8 to 9 s each on 4 vCPUs (Intel Xeon), summing to 26 s.", "VASP, AM05 relaxation in a fixed cell for the elastic constants, 3 runs (14 atoms, 8×8×8 k-mesh, spin-polarised): from 8.8 min (2 steps) to 53 min (4 steps) on 16 vCPUs (AMD EPYC), summing to 1.8 h.", "Together these used 29 vCPU-hours."]}}